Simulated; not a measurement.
{"formula": "V2CrRh", "space_group": "P4/mmm", "property": "magnetic moments under pressure", "method": {"name": "r²SCAN, from cells of slightly less and more volume with the shape and atoms relaxed, at 0 K", "program": "dft", "known_error": "In our tests of r²SCAN on three strongly magnetic metals, the net moment's fall with pressure was within 12% of the measured one in two of them, but three times too small in YFe₂, and in 29 crystals whose d ln m/d ln V was 1 or more, another meta-GGA found no magnetic order in half, and typically differed by a factor of two in the rest."}, "notes": ["r²SCAN can give V, Cr or Mn moments that are too large, or that the real metal lacks, and may then make it far too soft. In one test, on ten metals in which a third or more of the atoms were of those elements and had at least 1 μB, three bulk moduli were 24 to 43% below the measured ones, and the rest within 18%.", "The remaining notes are on the crystal's structure and ground state.", "r²SCAN puts the magnetic metals Cr, Fe and Co too low in energy beside many of their compounds, so one that has been made can seem unstable, most of all where that element is among its competing phases.", "r²SCAN can give a metal moments that are too large, or that the real one lacks, and can choose the wrong order."], "caution": "The crystal's structure or ground state is in some doubt; see the notes after the results.", "values": {"log_moment_slope_with_log_volume": 5.52, "hydrostatic_bulk_modulus_GPa": 155}, "structure": {"cell": {"a": 2.954, "c": 6.023}, "sites": [["V", "2g", 0, 0, 0.2362], ["Cr", "1c", 0.5, 0.5, 0], ["Rh", "1d", 0.5, 0.5, 0.5]], "relaxed_in": "r²SCAN", "starting_structure": "a calculated one from the Alexandria database"}, "ground_state": {"method": "r²SCAN", "program": "dft", "energy_above_hull_meV_per_atom": 51, "magnetic_order": "ferrimagnetic"}, "notes_on_the_results": {"notes": ["With 2% less and more volume (steps of 0.02 in ln V), and the shape and atoms relaxed, in the same magnetic order, the pressure changes by +3.24 and −2.96 GPa, which is a bulk modulus of 155 GPa. Each 1% of volume changes a by 0.32% and c by 0.35%.", "The integral of the spin density's size, which is 1.10 μB per atom, changes by −11.67% when squeezed and by +10.42% when stretched, so d ln m/d ln V is 5.52. The net moment changes by −0.040 and +0.024 μB per formula unit.", "The remaining notes are on the crystal's structure and ground state.", "Against the structure on which the magnetic orders were first compared, the lowest one's relaxation strains the crystal by up to 1.2% and shifts atoms by up to 0.05 Å."]}, "run_times": {"this_property": ["r²SCAN relaxation in a fixed cell, 5 runs (4 atoms, 3,872 k-points, spin-polarised): from 12 s (1 step) to 19 s (3 steps) on 16 vCPUs (AMD EPYC), summing to 71 s."]}}